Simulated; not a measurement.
{"formula": "Sr2CaTaO6", "space_group": "P2_1/c", "property": "band gap", "method": {"name": "HSE06, without phonons or spin–orbit coupling", "program": "dft", "known_error": "We have no test on such magnets, and in our tests on 44 magnetic insulators of 3d metals HSE06 missed the measured gap by 0.7 eV on average."}, "notes": ["HSE06 with spin–orbit coupling isn't set up here for magnets.", "Spin–orbit coupling, which is left out, may change this gap.", "Coordinates of k are in the reciprocal axes of the conventional cell.", "The remaining notes are on the crystal's structure and ground state.", "r²SCAN can give a metal moments that are too large, or that the real one lacks, and can choose the wrong order."], "caution": "The crystal's structure or ground state is in some doubt; see the notes after the results.", "values": {"band_gap_eV": 0.37, "gap_type": "direct", "valence_top_at": "Γ", "conduction_bottom_at": "Γ", "least_direct_gap_eV": 0.37, "band_gap_with_spin_orbit_eV": null, "sizes_of_the_largest_moments_within_atomic_spheres_μB": {"O": 0.25}}, "structure": {"cell": {"a": 5.807, "b": 5.98, "c": 10.072, "beta": 124.85}, "sites": [["Sr", "4e", 0.2315, 0.0479, 0.7459], ["Ca", "2a", 0, 0, 0], ["Ta", "2d", 0.5, 0, 0.5], ["O", "4e", 0.1834, 0.1902, 0.4568], ["O", "4e", 0.2594, 0.7308, 0.4461], ["O", "4e", 0.3623, 0.0336, 0.2696]], "relaxed_in": "r²SCAN", "starting_structure": "a calculated one from the Alexandria database"}, "ground_state": {"method": "r²SCAN", "program": "dft", "energy_above_hull_meV_per_atom": 89, "band_gap_eV": 0.0, "band_gap_with_spin_orbit_eV": 0.0, "magnetic_order": "ferromagnetic", "kind_of_order_is_decided_in_this_method": false}, "notes_on_the_results": {"notes": ["Both edges belong to the minority spin.", "The valence bands are as high at a point near k = (0.18, 0.02, −0.24), to within 0.01 eV.", "The remaining notes are on the crystal's structure and ground state.", "The magnetic order is undecided, since the lowest states are too close to rank with confidence.", "The crystal's carriers and moments are those of holes in its anions' p bands. A functional without exact exchange spreads such holes too far, and so can a hybrid on the same symmetric structure. A real crystal would probably trap them, on single anions or in bonds between two, and not be a magnetic metal."]}, "run_times": {"this_property": ["HSE06 single point with band energies, 2 runs (20 atoms, 60 k-points, spin-polarised): 96 s (bands at 5 k-points) and 1.7 min (bands at 11 k-points) on 16 vCPUs (AMD EPYC).", "PBEsol+U single point (20 atoms, 8 k-points, spin-polarised): 10 s on 4 vCPUs (AMD EPYC).", "HSE06 single point (20 atoms, 60 k-points, spin-polarised): 81 s on 16 vCPUs (AMD EPYC).", "Together these used 75 vCPU-minutes."]}}